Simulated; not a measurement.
{"material": "amorphous SiO₂/largely crystalline HfO₂ with an oxide layer of Tc", "family": "dipole layers between amorphous silica and largely crystalline hafnia", "design": {"dopant": "Tc", "codopant": null, "share": 50}, "added_cations_1e14_per_cm2": {"Tc": 7.26}, "method": "Learned potentials made this structure. NEP89 quenched the two films, and PET-MAD relaxed them, and then, with every mass set to 25 u, melted the middle of the stack at 5000 K, held it at 3200 K for 4.5 ps, cooled it to 1400 K in 9 ps and then to 100 K, and relaxed it. r²SCAN at 500 eV (PAW, Γ point, dipole correction) then relaxed it for up to 12 steps, towards 0.12 eV/Å. Atoms tagged 0 stayed where the potentials put them, and those tagged 2 moved as one body. The undoped stacks' and crystalline oxides' values were calculated beforehand in the DFT code, with the same PAW files. A threshold shift is the vacuum step of a blank, which is the same stack with a layer of HfO₂, less this stack's. In trials with Tc alone, no chain of bonds joined the silica to the hafnia in 8 of 11 cells. The shift of such a cell is that of two separate faces with the oxide between them, and not of a bonded gate stack.", "check_against_measurements": "This method missed its check: for six elements, differences between mean shifts were 0.32 V off, where 0.25 was allowed and predicting no change gives 0.44. That supports a large change's direction, and not its size. The other quantities are unchecked. No measured shift was compared for Tc.", "limits": "There is no silicon channel, gate metal or fixed charge, and the layer was put at the interface by hand. The potentials have no explicit long-range electrostatics. PET-MAD's energies favour large dipoles more than r²SCAN's do, so it probably exaggerates differences between layers. The slab's free faces can set its gap. The melt's height is fixed by an assumed volume for each oxide, which the added thickness mostly repeats.", "note": "This is one small glass. Its step scatters from glass to glass by 0.6 to 1.2 V, depending on the layer, so only the mean of many is a prediction. A state's shares are as the DFT code divides it among the atoms, and another division would give other shares.", "zero_of_the_shifts": "The blank only adds HfO₂ to HfO₂, which should shift nothing, yet its vacuum step lies 0.26 ± 0.05 V from that of the stack with no layer, for an unknown cause. So the zero of these shifts is unsure by about that much, and those from the blank were mostly more negative than the measured ones.", "left_out_of_the_mean_because": "the gap was under 0.2 eV", "r2SCAN": {"vacuum_step_hafnia_less_silica_eV": -2.285, "slab_gap_eV": 0.016, "highest_filled_state_shares": {"Si": 0.04, "O": 0.96, "Hf": 0.0, "Tc": 0.0}, "lowest_empty_state_shares": {"Si": 0.0, "O": 0.45, "Hf": 0.03, "Tc": 0.52}, "threshold_shift_V": 0.444, "largest_force_left_eV_per_angstrom": 0.208, "dopants": {"Tc": {"effective_coordination_number": 3.91, "oxygen_bond_angstrom": 1.728, "share_of_its_oxygens_on_Si": 0.03, "share_of_its_oxygens_on_Hf": 0.47}}, "Si_O_Si_bridges": 48, "oxygens_on_one_Si": 1, "O_O_bonds": 0}, "structure_from_the_learned_potentials": {"cell_angstrom": [10.5, 10.5, 33.0], "elements": "Si O O O O Si Si O O O Si O Si O O Si Si O Si Si O O O O O O O Si O O Si O O O O O O O Si O Si Si O O Si O Si O O O O Si O O O O Si O O O Si O O Si O O Si O O Si Si Si O O O O Hf O O Hf Hf O O O O O Hf O O O O O Hf O O O Hf O O O O O O Hf O O Hf Hf Hf O O O O O Hf O O Hf Hf Hf O O Hf O O Hf O O O O Hf Hf O O Hf O Hf O Hf Hf O Hf Hf O Tc O O O O Tc O Tc O O O O O Tc O O O O O O O Tc O O O O O O Tc O O O O Tc O Tc", "tags": "111110100100100011010101010011010011110010011010100100100001111001011011112111211211121112121122212211112122121221111112222221212122112222122222111111111111111111111111111111111111", "positions_angstrom": [[9.32, 3.282, 12.339], [6.839, 7.803, 12.26], [2.057, 8.324, 11.504], [8.432, 9.843, 12.639], [8.828, 4.545, 13.26], [1.683, 9.349, 6.157], [9.207, 6.834, 9.855], [3.358, 4.165, 8.753], [4.925, 0.256, 5.915], [8.731, 8.2, 10.604], [9.61, 0.079, 6.342], [5.833, 0.377, 8.382], [3.352, 1.983, 11.683], [0.012, 7.313, 9.034], [5.95, 8.423, 5.586], [5.747, 9.278, 8.652], [8.155, 1.877, 10.232], [2.602, 3.261, 12.235], [7.364, 8.308, 6.43], [6.022, 1.069, 12.276], [2.105, 6.207, 8.001], [0.296, 3.478, 11.812], [8.967, 1.576, 6.164], [9.3, 1.805, 13.077], [4.511, 8.769, 7.706], [5.558, 8.874, 10.17], [7.072, 8.589, 8.013], [4.584, 9.181, 6.112], [9.362, 0.871, 10.651], [2.803, 0.475, 12.004], [1.116, 0.447, 8.462], [4.832, 2.116, 12.319], [8.209, 4.13, 6.854], [3.106, 8.949, 5.434], [9.2, 7.317, 13.175], [2.876, 5.697, 12.333], [6.827, 1.175, 10.88], [5.472, 10.069, 12.446], [8.014, 2.541, 7.086], [8.266, 6.064, 8.754], [8.357, 8.293, 12.194], [0.682, 6.831, 7.629], [0.907, 7.991, 6.551], [0.436, 10.172, 12.394], [5.558, 8.618, 11.77], [1.533, 2.036, 8.447], [9.55, 0.442, 12.22], [8.243, 2.182, 8.658], [1.53, 5.019, 10.346], [2.145, 10.183, 7.469], [6.48, 2.259, 6.678], [1.719, 9.908, 11.438], [10.131, 0.107, 7.899], [10.202, 5.732, 6.973], [6.729, 1.249, 13.767], [7.892, 6.78, 6.26], [8.597, 5.654, 7.204], [3.987, 2.076, 7.488], [8.492, 9.428, 6.022], [0.694, 5.561, 13.026], [1.612, 4.581, 11.973], [3.581, 6.634, 10.048], [8.28, 3.237, 11.08], [5.31, 1.259, 7.119], [0.48, 10.253, 5.463], [3.553, 1.948, 10.073], [3.064, 2.584, 8.686], [1.352, 10.299, 9.911], [4.362, 7.765, 12.329], [2.675, 5.5, 9.32], [3.136, 7.068, 11.578], [9.668, 5.84, 12.695], [8.755, 6.618, 16.261], [9.028, 1.624, 18.009], [1.957, 9.284, 25.752], [0.092, 1.489, 19.821], [9.65, 6.63, 20.664], [5.12, 5.876, 21.683], [8.956, 9.284, 25.75], [1.73, 6.78, 23.435], [0.012, 9.242, 22.3], [3.707, 8.958, 27.565], [3.692, 0.141, 23.84], [0.864, 10.431, 17.61], [0.198, 2.666, 23.744], [1.953, 1.311, 25.55], [1.885, 1.402, 23.44], [6.147, 8.019, 23.178], [8.702, 8.153, 21.729], [5.456, 4.032, 25.75], [0.45, 8.182, 23.862], [8.957, 4.036, 25.754], [7.265, 9.522, 22.197], [7.25, 0.108, 23.911], [3.706, 1.265, 27.505], [0.205, 6.517, 27.515], [3.708, 10.397, 26.034], [8.914, 0.16, 21.948], [7.207, 6.516, 27.51], [1.958, 4.036, 25.749], [3.605, 7.797, 23.05], [6.664, 9.012, 14.894], [7.3, 2.652, 23.579], [3.708, 9.588, 21.993], [0.209, 3.706, 27.564], [5.467, 3.158, 21.992], [5.456, 7.811, 27.141], [0.205, 10.399, 26.035], [0.294, 4.136, 22.316], [7.205, 3.706, 27.566], [6.639, 9.366, 20.117], [0.206, 8.959, 27.564], [8.954, 1.312, 25.554], [0.393, 5.314, 23.927], [7.368, 4.022, 22.018], [3.709, 8.365, 20.36], [2.062, 5.266, 22.025], [5.447, 1.629, 23.457], [9.017, 1.536, 23.47], [8.956, 7.812, 27.141], [8.958, 6.563, 25.556], [3.708, 6.516, 27.513], [5.456, 2.56, 27.14], [5.454, 1.311, 25.554], [0.206, 1.266, 27.507], [3.51, 3.898, 22.01], [7.204, 8.957, 27.565], [9.122, 0.369, 15.433], [5.454, 6.559, 25.557], [1.83, 10.262, 22.059], [8.956, 2.56, 27.14], [1.955, 7.813, 27.144], [8.021, 2.933, 15.554], [6.66, 5.364, 23.654], [0.207, 5.151, 26.041], [5.457, 9.282, 25.748], [3.707, 5.149, 26.039], [7.207, 1.265, 27.511], [9.248, 3.201, 19.554], [7.207, 5.148, 26.039], [1.955, 6.563, 25.56], [1.956, 2.561, 27.136], [7.208, 10.399, 26.037], [3.706, 3.707, 27.564], [3.427, 7.246, 18.966], [7.853, 7.006, 19.322], [0.835, 5.762, 16.239], [9.109, 2.839, 21.729], [0.198, 2.543, 15.818], [7.308, 8.545, 18.728], [10.418, 4.648, 20.24], [10.234, 0.082, 18.802], [3.662, 3.548, 19.96], [8.684, 9.537, 18.178], [6.653, 0.674, 16.556], [1.838, 2.73, 21.854], [7.5, 3.86, 20.021], [5.266, 6.492, 23.291], [0.132, 0.194, 23.884], [9.42, 5.822, 11.076], [8.89, 5.416, 22.061], [10.28, 6.896, 18.573], [2.227, 6.116, 19.309], [2.958, 8.139, 17.616], [3.856, 5.391, 23.873], [9.189, 1.894, 16.143], [4.425, 0.055, 15.143], [5.47, 1.837, 18.658], [3.562, 0.675, 20.32], [0.732, 7.388, 21.541], [3.627, 2.625, 23.613], [4.851, 6.391, 18.651], [3.887, 1.963, 19.197], [6.195, 8.404, 17.512], [9.424, 4.298, 17.744], [0.03, 9.371, 20.02], [2.846, 1.848, 17.884], [9.961, 5.892, 17.172], [5.501, 0.133, 22.024], [6.098, 0.082, 15.069]]}, "structure_after_r2SCAN": {"cell_angstrom": [10.5, 10.5, 33.0], "elements": "Si O O O O Si Si O O O Si O Si O O Si Si O Si Si O O O O O O O Si O O Si O O O O O O O Si O Si Si O O Si O Si O O O O Si O O O O Si O O O Si O O Si O O Si O O Si Si Si O O O O Hf O O Hf Hf O O O O O Hf O O O O O Hf O O O Hf O O O O O O Hf O O Hf Hf Hf O O O O O Hf O O Hf Hf Hf O O Hf O O Hf O O O O Hf Hf O O Hf O Hf O Hf Hf O Hf Hf O Tc O O O O Tc O Tc O O O O O Tc O O O O O O O Tc O O O O O O Tc O O O O Tc O Tc", "tags": "111110100100100011010101010011010011110010011010100100100001111001011011112111211211121112121122212211112122121221111112222221212122112222122222111111111111111111111111111111111111", "positions_angstrom": [[9.352, 3.237, 12.351], [6.832, 7.823, 12.318], [2.064, 8.359, 11.468], [8.457, 9.828, 12.678], [8.878, 4.519, 13.259], [1.683, 9.349, 6.157], [9.204, 6.835, 9.845], [3.358, 4.165, 8.753], [4.925, 0.256, 5.915], [8.717, 8.179, 10.628], [9.61, 0.079, 6.342], [5.833, 0.377, 8.382], [3.388, 1.999, 11.684], [0.012, 7.313, 9.034], [5.95, 8.423, 5.586], [5.747, 9.278, 8.652], [8.155, 1.865, 10.225], [2.666, 3.318, 12.238], [7.364, 8.308, 6.43], [6.051, 1.101, 12.317], [2.105, 6.207, 8.001], [0.341, 3.443, 11.824], [8.967, 1.576, 6.164], [9.372, 1.778, 13.1], [4.511, 8.769, 7.706], [5.564, 8.903, 10.195], [7.072, 8.589, 8.013], [4.584, 9.181, 6.112], [9.35, 0.846, 10.662], [2.803, 0.512, 12.022], [1.116, 0.447, 8.462], [4.844, 2.131, 12.359], [8.209, 4.13, 6.854], [3.106, 8.949, 5.434], [9.212, 7.298, 13.179], [2.794, 5.792, 12.392], [6.824, 1.199, 10.904], [5.522, 10.099, 12.52], [8.014, 2.541, 7.086], [8.266, 6.064, 8.754], [8.355, 8.286, 12.214], [0.682, 6.831, 7.629], [0.907, 7.991, 6.551], [0.453, 10.16, 12.405], [5.577, 8.668, 11.798], [1.533, 2.036, 8.447], [9.563, 0.419, 12.223], [8.243, 2.182, 8.658], [1.538, 5.032, 10.363], [2.145, 10.183, 7.469], [6.48, 2.259, 6.678], [1.725, 9.948, 11.434], [10.131, 0.107, 7.899], [10.202, 5.732, 6.973], [6.824, 1.397, 13.759], [7.892, 6.78, 6.26], [8.597, 5.654, 7.204], [3.987, 2.076, 7.488], [8.492, 9.428, 6.022], [0.698, 5.501, 13.057], [1.614, 4.567, 11.958], [3.601, 6.594, 10.094], [8.328, 3.213, 11.094], [5.31, 1.259, 7.119], [0.48, 10.253, 5.463], [3.57, 1.97, 10.083], [3.064, 2.584, 8.686], [1.351, 10.331, 9.923], [4.36, 7.81, 12.332], [2.675, 5.5, 9.32], [3.139, 7.136, 11.569], [9.662, 5.835, 12.678], [10.17, 7.023, 16.742], [10.052, 1.917, 18.484], [3.031, 9.53, 26.191], [1.276, 1.912, 20.22], [10.778, 6.859, 21.097], [6.174, 6.03, 22.19], [10.03, 9.53, 26.189], [2.822, 7.002, 23.881], [1.117, 9.484, 22.732], [4.782, 9.203, 28.004], [4.792, 0.388, 24.282], [2.023, 10.9, 18.041], [1.271, 2.898, 24.168], [3.027, 1.557, 25.989], [2.971, 1.645, 23.878], [7.238, 8.238, 23.48], [9.814, 8.428, 22.06], [6.53, 4.278, 26.19], [1.544, 8.419, 24.281], [10.031, 4.282, 26.193], [8.351, 9.777, 22.577], [8.334, 0.335, 24.319], [4.78, 1.511, 27.944], [1.279, 6.763, 27.954], [4.782, 10.642, 26.473], [10.0, 0.414, 22.355], [8.281, 6.762, 27.949], [3.032, 4.281, 26.188], [4.705, 8.037, 23.589], [6.924, 9.346, 15.155], [8.396, 2.914, 24.06], [4.81, 9.806, 22.48], [1.283, 3.952, 28.003], [6.59, 3.379, 22.455], [6.53, 8.057, 27.58], [1.28, 10.644, 26.474], [1.395, 4.367, 22.755], [8.279, 3.952, 28.005], [7.744, 9.529, 20.438], [1.28, 9.205, 28.003], [10.028, 1.558, 25.993], [1.492, 5.549, 24.36], [8.454, 4.328, 22.511], [4.888, 8.478, 20.938], [3.169, 5.488, 22.462], [6.555, 1.871, 23.899], [10.089, 1.78, 23.902], [10.03, 8.058, 27.58], [10.032, 6.809, 25.995], [4.782, 6.761, 27.952], [6.53, 2.806, 27.579], [6.528, 1.557, 25.993], [1.28, 1.511, 27.946], [4.624, 4.114, 22.404], [8.279, 9.203, 28.004], [9.743, 0.668, 15.885], [6.528, 6.805, 25.996], [2.938, 10.496, 22.506], [10.03, 2.806, 27.579], [3.03, 8.059, 27.583], [8.778, 3.249, 16.117], [7.766, 5.627, 24.156], [1.281, 5.396, 26.48], [6.531, 9.528, 26.187], [4.781, 5.395, 26.478], [8.281, 1.51, 27.95], [10.251, 3.548, 19.993], [8.281, 5.393, 26.478], [3.029, 6.809, 25.998], [3.031, 2.806, 27.575], [8.282, 10.644, 26.476], [4.78, 3.952, 28.003], [4.887, 7.409, 19.49], [9.189, 7.286, 19.567], [2.138, 5.883, 16.719], [10.146, 3.099, 22.145], [0.969, 2.766, 16.069], [8.526, 8.805, 19.064], [11.515, 4.894, 20.688], [11.4, 0.516, 19.249], [4.862, 3.54, 20.402], [9.885, 9.859, 18.613], [7.037, 1.131, 16.65], [2.935, 2.95, 22.283], [8.586, 4.332, 20.502], [6.343, 6.722, 23.787], [1.207, 0.43, 24.31], [9.464, 5.812, 11.066], [10.021, 5.69, 22.546], [11.685, 7.059, 19.076], [3.85, 6.097, 19.7], [4.406, 8.304, 18.151], [4.916, 5.626, 24.336], [9.979, 2.18, 16.575], [4.694, 0.394, 15.449], [7.027, 1.845, 19.662], [4.662, 0.703, 20.648], [1.851, 7.646, 21.942], [4.721, 2.864, 24.024], [6.488, 6.861, 19.29], [5.35, 1.989, 19.693], [7.546, 8.708, 17.734], [10.553, 4.597, 18.173], [1.246, 9.778, 20.401], [4.76, 1.894, 18.133], [11.278, 6.14, 17.641], [6.589, 0.367, 22.435], [6.361, 0.421, 15.268]]}, "run_times": ["melt and quench of 2 cells with the learned potential PET-MAD, 64 runs (180 atoms): 2,883 to 8,793 s each on 4 vCPUs (AMD EPYC, Intel Xeon).", "r²SCAN relaxation, 114 runs (180 atoms): 167 to 1,161 s each on 16 vCPUs (AMD EPYC, Intel Xeon).", "HSE06 single point, 4 runs (180 atoms): 916 to 1,909 s each on 16 vCPUs (AMD EPYC, Intel Xeon).", "r²SCAN relaxation (180 atoms): 895 s on 16 vCPUs (AMD EPYC)."]}